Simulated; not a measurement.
{"molecule": "RhO3", "what": "The cross section and rate for the ionisation of rhodium trioxide by electrons, with its polarisability, in the gas", "formula": "O3Rh", "about": "Each species is calculated as one molecule in vacuum, in its lowest form found. Molecules are chosen to fill series, and some have never been made.", "series": ["The ions of MO3, in the gas", "The ions of RhOₙ, in the gas"], "method": {"structure": "The lowest form found of the neutral, a doublet, from starts that the learned potential OrbMol-v2 proposed. It was relaxed in ωB97X-D3(BJ), in PySCF.", "cross_section": "The binary-encounter-Bethe (BEB) model of Kim and Rudd (Phys. Rev. A 50, 3954), a formula with no fitted constant, on the binding and kinetic energies of Hartree–Fock orbitals from PySCF 2.15.1. Those are in def2-TZVP. The level with the largest share (100%) of the orbital that ωB97X-D3(BJ)'s ion lacks is moved to ωB97M-V's vertical ionisation energy, as is any that lies above that, and the others keep Hartree–Fock's energies, which are often too deep. The rates depend strongly on those levels, so they're rougher than the peak. It's the total over all the ions that a collision gives, but leaves out excitation followed by autoionisation. Orbitals of like energies are listed together. Atoms beyond Ne have that basis uncontracted, and SBKJC core potentials, after Huo and Kim (Chem. Phys. Lett. 319, 576). Ionisation from those cores is left out.", "on_G₀W₀'s_levels": "The same sum, on ωB97X-D3(BJ)'s orbitals in that basis, with their binding energies from PySCF's G₀W₀ (density-fitted, by analytic continuation), and with no level moved. Each estimates a band of the photoelectron spectrum, without spin–orbit coupling, though beyond about 20 eV a real band often breaks up into satellites. Levels that DFT puts deeper than 40 eV only keep DFT's energies, and are marked so. A level's make-up is Löwdin's, in the free atoms' orbitals. Each spin has levels of its own, which only roughly stand for the ion's multiplets.", "dipole_and_polarisability": "ωB97M-V without its VV10 term, in PySCF, with all electrons in x2c-TZVPPall and diffuse functions. The polarisability is the electronic part alone, from the dipole in small static fields."}, "checks_against_measurements": ["On 1 measured peak cross section of a transition metal's compound, BEB on Hartree–Fock's levels is off by 0.30 Å² (2.0%), but that is too few to judge. BEB on G₀W₀'s levels is off by 9.7%.", "The rates, and the cross sections away from the peak, aren't checked.", "On 23 measured first photoelectron bands of transition metals' compounds (mostly closed shells), G₀W₀ is off by a mean of 0.25 eV (2.6%) and at most 0.7 eV, which passes the limit of 5% that was set beforehand. Their deeper levels aren't checked.", "On 16 measured polarisabilities (of hydrides, halides, three metallocenes and OsO4), ωB97M-V is off by a mean of 0.31 Å³ (3.6%), which passes the limit of 6% that was set beforehand, as do its trends. It had no case like this one, so this counts as unchecked."], "doubts": ["Some of these results are doubtful; see the notes after them."], "vertical_ionisation_energy_eV": {"ωB97M-V": 11.38, "PBE0-D3(BJ)": 11.27, "r²SCAN-D4": 11.23, "B2GP-PLYP-D3(BJ)": 11.47, "CCSD(T)": 11.53}, "Hartree–Fock_orbitals_[binding_eV,kinetic_eV,electrons]": [[11.8, 64.0, 1, "moved to the ionisation energy"], [12.1, 67.6, 1], [13.7, 62.3, 1], [13.7, 88.2, 1], [14.0, 79.4, 1], [14.6, 73.8, 1], [14.7, 62.8, 2], [15.3, 70.1, 2], [15.7, 67.3, 2], [17.1, 66.5, 1], [18.1, 68.6, 1], [19.0, 65.0, 3], [19.5, 67.6, 2], [20.3, 66.2, 2], [33.3, 80.2, 3], [38.0, 85.4, 3], [68.4, 64.9, 4], [69.6, 64.9, 2], [106.4, 43.5, 2], [562.1, 794.6, 6]], "BEB_cross_section_Å²": {"12 eV": 0.0188, "15 eV": 0.272, "20 eV": 1.41, "30 eV": 3.75, "50 eV": 6.17, "70 eV": 7.1, "100 eV": 7.49, "200 eV": 6.72, "500 eV": 4.36, "1000 eV": 2.76}, "its_peak": {"eV": 104, "Å²": 7.49}, "BEB_rate_coefficient_for_Maxwellian_electrons_m³_per_s": {"kT = 2 eV": {"value": 4.5e-17, "with_the_methods'_highest_and_lowest_ionisation_energies": [4.4e-17, 4.7e-17]}, "kT = 3 eV": {"value": 5.6e-16, "with_the_methods'_highest_and_lowest_ionisation_energies": [5.5e-16, 5.7e-16]}, "kT = 5 eV": {"value": 5.2e-15, "with_the_methods'_highest_and_lowest_ionisation_energies": [5.1e-15, 5.2e-15]}, "kT = 10 eV": {"value": 3.6e-14, "with_the_methods'_highest_and_lowest_ionisation_energies": [3.6e-14, 3.6e-14]}}, "on_G₀W₀'s_levels": {"G₀W₀_levels_[binding_eV,kinetic_eV,electrons,make-up]": [[11.3, 86.8, 1, "53% O 2p, 47% Rh 4d"], [11.4, 64.2, 2, "49% Rh 4d, 38% O 2p"], [12.3, 65.6, 1, "99% O 2p"], [12.6, 66.1, 1, "74% O 2p, 24% Rh 4d"], [13.0, 66.4, 2, "98% O 2p"], [13.4, 66.9, 3, "97% O 2p"], [13.7, 65.6, 1, "79% O 2p, 20% Rh 4d"], [14.5, 66.4, 1, "72% Rh 4d, 27% O 2p"], [15.5, 72.3, 1, "51% O 2p, 40% Rh 4d"], [15.9, 73.4, 1, "53% O 2p, 38% Rh 4d"], [16.1, 64.7, 2, "54% O 2p, 45% Rh 4d"], [16.4, 66.6, 1, "52% Rh 4d, 47% O 2p"], [17.2, 68.5, 4, "48% O 2p, 42% Rh 4d"], [29.3, 83.4, 3, "86% O 2s"], [30.9, 83.9, 3, "85% O 2s"], [60.9, 66.2, 2, "100% Rh 4p", "DFT's"], [62.5, 65.2, 4, "97% Rh 4p", "DFT's"], [95.4, 44.1, 2, "97% Rh 4s", "DFT's"], [525.7, 793.9, 6, "100% O 1s", "DFT's"]], "BEB_cross_section_Å²": {"12 eV": 0.0548, "15 eV": 0.681, "20 eV": 2.42, "30 eV": 5.17, "50 eV": 7.89, "70 eV": 8.85, "100 eV": 9.15, "200 eV": 8.01, "500 eV": 5.1, "1000 eV": 3.2}, "its_peak": {"eV": 97, "Å²": 9.15}, "BEB_rate_coefficient_for_Maxwellian_electrons_m³_per_s": {"kT = 2 eV": 9.4e-17, "kT = 3 eV": 1e-15, "kT = 5 eV": 8.3e-15, "kT = 10 eV": 5.1e-14}, "agreement": "Its first level, at 11.28 eV, is 1% below ωB97M-V's vertical ionisation energy. Its peak is 22% above that on Hartree–Fock's levels, and its rate at kT = 3 eV is 82% above theirs."}, "in_ωB97M-V": {"dipole_moment_D": 0.49, "mean_polarisability_Å³": 6.89}, "atoms_in_ωB97X-D3(BJ)_Å": "Rh 0.000 0.000 0.000; O 0.811 -0.976 -1.094; O -0.066 1.701 -0.115; O -0.851 -0.596 1.354", "notes_on_the_results": {"doubts": ["In ωB97M-V, RhO3 is a mixture of spins (⟨S²⟩ is 1.21, against 0.75 for a pure doublet), and no energy is corrected for that.", "In ωB97M-V, RhO3⁺ at the neutral's structure is a mixture of spins (⟨S²⟩ is 2.78, against 2.00 for a pure triplet), and no energy is corrected for that."]}, "run_times": ["ωB97X-D3(BJ) relaxations of a neutral species, with its vibrations, and its single points in four functionals and with spin–orbit coupling, and its ions at that structure, its Hartree–Fock orbitals and its dipole in small fields, in PySCF (4 atoms): 739 s on 4 vCPUs (AMD EPYC).", "ωB97X-D3(BJ) single points of a neutral and its cation, with the neutral's Hartree–Fock orbitals and G0W0 levels, in PySCF (4 atoms): 67 s on 4 vCPUs (AMD EPYC)."]}